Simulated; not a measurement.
{"formula": "Li2EuGeS4", "space_group": "I-42m", "property": "magnetic ground state among collinear orders", "method": {"name": "r²SCAN", "program": "dft", "known_error": "On compounds whose moments are Eu's in our tests, it told rightly whether a magnet has a net moment or is an antiferromagnet in 40 of 65, gave a net moment to 25 of the 51 antiferromagnets, and gave moments to all 6 that have no magnetic order. Its competing phases and elements may have used one too. Put on one zero, their energies agreed within 0.13 meV per atom in nine of ten, but about one magnetic run in fifty ended in another state."}, "notes": ["The moments are spins alone, and a site's is that within a sphere whose radius is about 0.4 of its atom's shortest bond.", "r²SCAN can make the volume of a compound of divalent Eu 5% too small.", "r²SCAN puts europium's filled 4f states too high, so the real gap may be much wider than r²SCAN's."], "caution": "Some of these results are doubtful; see the notes after them.", "structure": {"cell": {"a": 6.539, "c": 7.691}, "sites": [["Li", "4d", 0, 0.5, 0.25], ["Eu", "2a", 0, 0, 0], ["Ge", "2b", 0, 0, 0.5], ["S", "8i", 0.1973, 0.1973, 0.336]], "relaxed_in": "r²SCAN", "starting_structure": "a measured one from the Crystallography Open Database"}, "values": {"magnetic_order": "antiferromagnetic", "kind_of_order_is_decided_in_this_method": false, "net_moment_μB_per_formula_unit": 0.0, "site_moments_μB": {"Eu": [6.87, -6.87]}, "list_of_orders": [{"order": "the ground state's order (spins opposed in all of the Eu–Eu pairs at 6.01 Å and none at 6.54 Å)", "energy_meV_per_magnetic_atom": -0.5}, {"order": "spins opposed in half of the Eu–Eu pairs at 6.01 Å and half at 6.54 Å", "energy_meV_per_magnetic_atom": -0.4}, {"order": "spins opposed in half of the Eu–Eu pairs at 6.01 Å and all at 6.54 Å", "energy_meV_per_magnetic_atom": -0.4}, {"order": "parallel spins", "energy_meV_per_magnetic_atom": 0}]}, "ground_state": {"method": "r²SCAN", "program": "dft", "energy_above_hull_meV_per_atom": 0}, "notes_on_the_results": {"notes": ["By their coarse meshes of k-points, the list's energies can be several meV off.", "The lowest orders that were compared lie within 1 meV per magnetic atom of each other, so in this method the crystal would order only below about 10 K, if at all, unless other pairs of spins couple more strongly.", "The magnetic order is undecided, since the lowest states are too close to rank with confidence. One of them has a net moment of 7.0 μB per formula unit, and the values are for another. Spins are opposed in all of the Eu–Eu pairs at 6.01 Å and in none at 6.54 Å. The spins form alternating (001) layers, 3.8 Å apart. The pairs that S bridges at over 140° are Eu–S–Eu at 6.01 Å (149°), all opposed.", "This is the lowest state found from four collinear starts. The list's distances and energies, per Eu, are from rougher runs with fewer k-points, on the structure relaxed from parallel spins. With the full k-points, and relaxed only where that promised a gain, this state lies 0.5 meV per Eu below parallel spins. Relaxing this order promised next to no gain, so its structure is the one to which the parallel start relaxed."]}}